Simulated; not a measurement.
{"formula": "Y2ScRu5B2", "space_group": "P4/mbm", "property": "Bader charges", "method": {"name": "r²SCAN, with Bader's analysis of the density", "program": "our DFT code", "known_error": "In our tests on over 100 crystals, our DFT code's and VASP's mean charges of an element differed by 0.01 e in the median, and by about 0.3 e at most, in perchlorates, where our DFT code's match a calculation with all the electrons."}, "notes": ["Sites are numbered by element in the order of the structure's list, and are given only where an element's atoms differ by 0.05 e or more.", "A Bader charge is not an oxidation state: in a salt it's usually smaller, and in an alloy it also counts how the atoms share the space.", "Our own script averages the atoms' charges, and gives any maximum of the density on a bond between two like atoms of a non-metal or metalloid to those atoms.", "Electrons between the atoms, as in an electride, count as an atom's unless the density has a maximum there."], "values": {"mean_charges_e": {"Y": 1.61, "Sc": 1.44, "Ru": -0.8, "B": -0.34}, "charges_of_unlike_sites_e": {"Ru1": -0.41, "Ru2": -0.89}, "mean_basin_volumes_Å3": {"Y": 13.2, "Sc": 10.2, "Ru": 18.7, "B": 8.3}}, "structure": {"cell": {"a": 9.687, "c": 3.128}, "sites": [["Y", "4g", 0.1757, 0.6757, 0], ["Sc", "2a", 0, 0, 0], ["Ru", "2c", 0, 0.5, 0.5], ["Ru", "8j", 0.0704, 0.2232, 0.5], ["B", "4g", 0.3779, 0.8779, 0]], "relaxed_in": "r²SCAN", "starting_structure": "a calculated one from the Alexandria database"}, "ground_state": {"method": "r²SCAN", "program": "our DFT code", "energy_above_hull_meV_per_atom": 66, "magnetic_order": "none"}, "run_times": {"this_property": ["Our DFT code, r²SCAN single point with Bader charges (20 atoms, 288 k-points): 23 s on 16 vCPUs (Intel Xeon)."]}}